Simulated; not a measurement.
{"formula": "Zr3NbC4", "space_group": "R-3m", "property": "optical response and colour of a metal", "method": {"name": "r²SCAN", "program": "dft", "known_error": "In our tests on 21 metals, its reflectance near 633 nm missed the measured one by 4 percentage points in the median, but by 19 to 28 in copper, TiN and AuAl₂, and in an earlier test by 38 in VN."}, "notes": ["The spectrum is that of independent particles, without local fields or spin–orbit coupling. The free electrons' damping isn't calculated, but taken as 0.1 eV. The transitions between bands are smeared by 0.1 eV, and their lifetimes, which would smooth peaks and dips, are left out.", "A reflectance is a flat surface's at normal incidence, and the colour is that of its mirror reflection in daylight. They and ε are means over polarisations. The film is free-standing and has that mean ε, and the sunlight is AM1.5G. The sphere is far smaller than the wavelength, and a value for a range is a mean over photon energy.", "The lowest plasmon is taken as the first energy at which ε₁ rises through zero with an ε₂ under 2, or under 5 if that zero is sharp. The strongest peak of energy loss can lie far higher. Over 8 eV ε₁ often grazes zero, so the plasmon can be many eV wide, and another zero could have counted. Its energy hasn't been tested against measurement."], "values": {"unscreened_plasma_energy_of_free_electrons_eV": 4.22, "least_unscreened_plasma_energy_over_polarisations_eV": 4.08, "polarisation_of_plasmon_and_onset": "none, as they are those of the mean ε", "lowest_plasmon_eV": 16.73, "interband_onset_eV": null, "reflectance_percent": {"450 nm": 41, "550 nm": 41, "633 nm": 41, "650 nm": 41}, "permittivity_at_633_nm": {"ε1": 8.5, "ε2": 13}, "interband_ε2": {"0.5 eV": 41, "0.75 eV": 20, "1 eV": 13, "1.25 eV": 10, "1.5 eV": 9.8, "2 eV": 13, "3 eV": 13, "5 eV": 10}, "colour_CIELAB": {"L*": 70, "a*": 0, "b*": 0, "C*": 0}, "sunlight_absorbed_by_an_opaque_piece_percent": 53, "daylight_through_a_10_nm_film_percent": 32, "width_of_hyperbolic_range_eV": 0.0, "absorption_of_a_small_sphere_in_water_um2_per_um3": {"400 to 700 nm": 12, "700 to 1350 nm": 8.7}, "mean_interband_ε2_from_800_to_2500_nm": 17}, "structure": {"cell": {"a": 3.286, "c": 32.248}, "sites": [["Zr", "3a", 0, 0, 0], ["Zr", "6c", 0, 0, 0.2487], ["Nb", "3b", 0, 0, 0.5], ["C", "6c", 0, 0, 0.1277], ["C", "6c", 0, 0, 0.3759]], "relaxed_in": "r²SCAN", "starting_structure": "a calculated one from the Materials Project"}, "ground_state": {"method": "r²SCAN", "program": "dft", "energy_above_hull_meV_per_atom": 7, "magnetic_order": "none"}, "notes_on_the_results": {"notes": ["The free electrons' plasma energy is 4.22 eV (4.3 across c and 4.1 along c). The mean ε₁ first rises through zero at 1.25 eV, but with an ε₂ of 11 that is too damped to count as a plasmon. The lowest zero that is sharp, or has little loss, is the plasmon at 16.73 eV.", "Up to 8 eV, the mean ε₂ of the transitions between bands has a local peak of 16 at 4.3 eV. It is already over 1 at 0.3 eV, the lowest energy that is looked at, so no onset is given. A clear window, in which it stays under 1 just above the plasmon, is looked for only where the plasmon lies under 5 eV.", "At 633 nm, depending on the polarisation, it reflects 42% across c and 40% along c, a contrast of 2 points.", "Between 0.5 and 5 eV, a small sphere of it in water absorbs with its most prominent peak at 1.24 eV, where its cross-section for each volume is 11 μm² per μm³ and ε is −1.7 + 9.3i for the polarisation that absorbs most. By 5 eV that cross-section has risen further, to 44. The sphere's plasmon needs ε₁ near −3.5 and a small ε₂.", "From 6.41 eV to 6.82 eV, ε₁ is negative for one polarisation and positive for another, and that is the widest of several such stretches. But to count as hyperbolic it has to be larger in size than ε₂ in both, and no such range is 0.05 eV wide. Within that stretch it comes nearest at 6.56 eV, where ε is −0.69 + 8.9i across c and 0.53 + 8.6i along c."]}, "run_times": {"this_property": ["r²SCAN single point with independent-particle optics (8 atoms, 675 k-points, 53 empty bands): 2.8 min on 4 vCPUs (AMD EPYC)."]}}